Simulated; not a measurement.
{"material": "amorphous ZrO₂", "defect": "Li in place of Zr", "method": "These results are calculated by density functional theory, in the hybrid HSE06 unless a key names another functional. The film is modelled by 6 periodic cells, with no surface, which were chosen from 12 for a low energy and a wide gap. First the learned potential PET-MAD-S 1.6 quenched them from the melt at about 70 K/ps, with springs to keep hot anions from pairing. r²SCAN then aged each by keeping whichever of over 100 local disturbances lowered it, and r²SCAN+rVV10 relaxed it to zero stress. Plain r²SCAN then relaxed its atoms once more. Each site is a random Zr atom of a cell. The film only relaxes about the defect, and isn't melted or annealed with it, so an impurity that was there during growth may be bonded otherwise. Our plane-wave PAW DFT code relaxed each charge at fixed volume and spin, first in r²SCAN (500 eV) from distorted starts and from the neighbouring charges' structures, and then in HSE06 (450 eV) from the best of those, at Γ. Spin–orbit coupling and zero-point motion are left out. Charged cells have Kumagai and Oba's correction, and vertical levels that of Gake et al., both in our own code, with the film's dielectric constants from perturbation theory in r²SCAN, at Γ in one to three of its cells.", "known_error": "In our tests, mostly on vacancies, H and main-group guests in oxides and nitrides, a site's thermodynamic level in HSE06 moved by 0.05 eV in VASP at the same structures (root mean square), by 0.2 in a cell four times as large, and by 0.2 with 60% more starts, which moved a mean of six sites by 0.1. Most hardly moved, and a few by 1 eV or more. Those starts moved HSE06's vertical levels by 0.4 eV, and formation energies in both HSE06 and r²SCAN by 0.2, apart from two sites in Si₃N₄. Where we compared them, HSE06's gaps of such cells lay from about 1.5 eV under measured ones (SiO₂ and AlN) to about 1 over (Nb₂O₅), so whether a level near an edge is in a real film's gap isn't settled.", "check_against_measurements": "In HSE06, eleven vertical levels in amorphous oxides were 0.9 eV from measured absorption, photoemission and detrapping energies (root mean square), which misses our bar of 0.6, though an absorption also has the attraction that these leave out. The error in a change was 1.2 eV, against 2.1 for predicting none. HSE06's thermodynamic levels in two silicate glasses failed against redox potentials in melts: under 80% of pairs were in order, and changes were worse than predicting none. A melt compensates each charge and these cells don't, and the errors follow the defect's charge, by about 1 eV for each unit.", "definitions": "A level is the Fermi level at which two relaxed charges are equal in energy, whatever barrier lies between them. A vertical level keeps the atoms of its first charge, and has no attraction between electron and hole. Each method's edges are its own highest filled and lowest empty levels of the same cell with nothing added. They can be tail states, and they and the film's own traps can lie on the miscoordinated atoms that a fast quench leaves. U is the level at which a charge gains an electron less that at which it loses one. It is given only at sites where every carrier is on or beside the defect, and the spin on the Li changes in both steps with no bond between anions made or broken, so its mean needn't be the difference of the mean levels. A carrier counts as spread if under about half of it lies in a sphere of 15 atoms' volume. So small a cell can't hold a shallow, hydrogen-like state. A state with no unpaired electron is spin-restricted. Each method has its own state of each charge, which is the lowest that it found, except that one with a spread carrier has to be 0.7 eV lower to count, and one with a carrier trapped elsewhere 0.5 eV. Charges that weren't tried can be lower, as the film itself can trap further carriers. A bond is any contact within 0.45 Å of the covalent radii's sum that no third atom bridges at over 80°. Formation energies have the Fermi level at the method's own valence edge, and exchange atoms with bcc Li and ω-Zr. They leave out what the glass itself gained, where undoing the defect shows a gain. If the Li held all the change, its formal valence would be the charge plus 4. An atom's spin or share is that in its Voronoi cell.", "charges_tried": ["−1", "−2", "−3"], "site": "1 of 6", "place_angstrom": [2.57, 9.82, 9.11], "bonds_of_the_Zr_that_was_there_in_r2scan": "O at 2.03, O at 2.04, O at 2.05, O at 2.09, O at 2.15, O at 2.20 Å", "the_host_cells_atoms_by_number_of_bonds_in_r2scan": {"O": {"2": 1, "3": 48, "4": 23}, "Zr": {"5": 1, "6": 12, "7": 23}}, "structure_before_relaxing_made_from_the_r2scan_host": {"lattice_angstrom": [[10.781, -0.243, 0.271], [-0.239, 11.402, 0.036], [0.272, 0.034, 10.858]], "positions_angstrom": {"O1": [11.08, 0.84, 10.55], "O2": [0.97, 1.37, 7.25], "O3": [10.12, 6.13, 8.56], "O4": [5.57, 4.63, 1.1], "O5": [1.54, 9.35, 1.35], "O6": [9.0, 8.12, 9.72], "O7": [5.75, 11.24, 7.45], "O8": [2.54, 5.81, 5.42], "O9": [9.94, 6.13, 0.72], "O10": [10.01, 3.56, 1.99], "O11": [0.52, 10.02, 9.43], "O12": [8.1, 4.27, 5.64], "O13": [11.04, 8.69, 3.85], "O14": [5.45, 4.95, 3.89], "O15": [10.36, 9.97, 7.36], "O16": [4.99, 7.62, 0.93], "O17": [-0.52, 7.84, 6.15], "O18": [5.62, 1.86, 1.36], "O19": [8.41, 4.07, 10.84], "O20": [6.07, 11.73, 3.92], "O21": [2.15, 5.17, 8.2], "O22": [10.06, 2.67, 4.63], "O23": [7.68, 6.67, 6.72], "O24": [0.89, 3.88, 10.21], "O25": [4.41, 1.62, 6.08], "O26": [2.54, 5.73, 0.32], "O27": [3.29, 10.88, 4.7], "O28": [9.12, -0.2, 4.6], "O29": [1.23, 0.35, 2.14], "O30": [2.76, -0.11, 10.47], "O31": [3.28, 3.02, 0.6], "O32": [5.83, 7.79, 3.59], "O33": [5.27, 1.02, 9.83], "O34": [-0.43, 5.56, 4.37], "O35": [0.93, 6.89, 2.11], "O36": [8.14, 5.87, 2.97], "O37": [4.39, 6.22, 8.71], "O38": [1.71, 8.08, 8.19], "O39": [9.53, 9.22, 1.45], "O40": [6.79, 6.54, 9.44], "O41": [3.18, 8.34, 5.77], "O42": [7.19, 1.91, 5.92], "O43": [7.02, 2.24, 8.62], "O44": [8.09, 4.61, 8.17], "O45": [1.83, 4.36, 2.76], "O46": [7.95, 9.43, 6.35], "O47": [5.34, 3.95, 9.29], "O48": [3.11, 2.7, 8.68], "O49": [8.62, 0.52, 7.54], "O50": [9.14, 12.41, 2.06], "O51": [3.34, 8.42, 10.37], "O52": [5.46, 3.86, 6.73], "O53": [7.6, 7.27, 0.99], "O54": [1.35, 13.51, 4.16], "O55": [4.26, 8.84, 8.1], "O56": [7.71, 1.47, 0.09], "O57": [8.6, 8.17, 4.15], "O58": [2.2, 3.26, 6.22], "O59": [4.01, -0.4, 2.04], "O60": [6.9, -1.09, 1.78], "O61": [2.76, 11.06, 7.49], "O62": [4.19, 2.66, 3.62], "O63": [8.66, 10.75, 9.94], "O64": [9.89, 2.33, 8.91], "O65": [3.8, 6.16, 2.57], "O66": [6.35, 9.64, 9.93], "O67": [5.17, 6.74, 6.21], "O68": [7.3, 2.79, 3.3], "O69": [0.91, -0.24, 4.74], "O70": [3.38, 8.62, 3.16], "O71": [10.54, 3.9, 6.92], "O72": [5.75, 9.67, 5.21], "Zr73": [6.19, 6.28, 2.16], "Zr74": [4.95, 2.17, 7.93], "Zr75": [7.76, 9.18, 0.33], "Zr76": [7.16, 0.15, 9.12], "Zr77": [3.02, 6.83, 7.28], "Zr78": [8.75, 6.02, 10.06], "Zr79": [9.77, 7.43, 2.54], "Zr80": [0.27, 10.77, 0.55], "Zr81": [10.62, 0.96, 3.77], "Zr82": [2.13, -1.22, 3.24], "Zr83": [5.73, 3.05, 4.8], "Zr84": [5.13, 9.99, 3.16], "Zr85": [10.4, 0.12, 8.64], "Zr86": [6.22, 5.5, 7.68], "Zr87": [3.86, 4.08, 2.33], "Zr88": [1.07, 3.33, 8.03], "Zr89": [9.64, 2.4, 0.26], "Zr90": [5.27, 7.92, 9.79], "Zr91": [7.38, -0.11, 5.74], "Zr92": [3.96, 6.89, 4.46], "Zr93": [7.01, 7.96, 5.35], "Zr94": [8.51, 2.8, 7.26], "Zr95": [2.76, 7.63, 1.37], "Zr96": [10.51, 8.19, 8.39], "Zr97": [3.4, 4.5, 9.7], "Zr98": [1.14, 4.1, 4.72], "Zr99": [0.68, 5.1, 1.08], "Zr100": [4.07, 1.07, 11.47], "Zr101": [4.12, 10.05, 6.43], "Zr102": [8.82, 4.11, 3.72], "Zr103": [6.63, 3.13, 10.69], "Zr104": [2.4, 1.22, 5.74], "Zr105": [7.3, 1.0, 2.21], "Zr106": [9.49, 5.68, 6.56], "Zr107": [9.9, 9.42, 5.4], "Li108": [2.57, 9.82, 9.11]}}, "gap_in_hse06_ev": 5.28, "gap_in_r2scan_ev": 4.11, "levels": [{"charges": "−1/−2", "above_valence_edge_in_hse06_ev": 2.03, "below_conduction_edge_in_hse06_ev": 3.25, "above_valence_edge_in_r2scan_ev": 1.17, "notes_on_hse06": ["Here the spin changes on the atoms beside the Li, and hardly on the Li itself."]}, {"charges": "−2/−3", "above_valence_edge_in_hse06_ev": 1.19, "below_conduction_edge_in_hse06_ev": 4.09, "above_valence_edge_in_r2scan_ev": 0.45, "notes_on_hse06": ["Here the spin changes on the atoms beside the Li, and hardly on the Li itself."]}, {"charges": "−1/−3", "above_valence_edge_in_hse06_ev": 1.61, "below_conduction_edge_in_hse06_ev": 3.67, "above_valence_edge_in_r2scan_ev": 0.81}], "vertical_levels": [{"from_charge": "−2", "to_charge": "−3", "above_valence_edge_in_hse06_ev": 2.93, "below_conduction_edge_in_hse06_ev": 2.35}], "states_in_hse06": [{"charge": "−1", "unpaired_electrons": 0, "carriers": "on or beside the defect", "lowest_of_the_charges_tried_at_fermi_levels": "below 1.61 eV", "formation_energy_in_r2scan_ev": 9.8, "correction_included_in_hse06_ev": 0.34, "bonds_of_the_added_Li": "O at 1.89, O at 1.93, O at 2.05, O at 2.08 Å", "new_bonds_between_anions": ["O5–O30 at 1.45 Å"], "other_minima": [{"uncorrected_energy_over_this_in_hse06_ev": 0.2, "unpaired_electrons": 0}, {"uncorrected_energy_over_this_in_hse06_ev": 0.61, "unpaired_electrons": 2, "carriers": "some trapped elsewhere in the film"}], "unpaired_electrons_tried_in_either_method": [0, 2], "starts": {"HSE06": 4, "r²SCAN": 19}, "largest_force_ev_per_angstrom": 0.034, "relaxed_positions_of_atoms_that_moved_over_0.15_angstrom": {"O5": [1.78, 9.62, 1.09], "O13": [11.07, 8.8, 3.68], "O14": [5.87, 5.18, 4.07], "O25": [4.48, 1.86, 5.92], "O26": [2.65, 5.48, 0.47], "O30": [2.75, -0.76, 10.96], "O31": [3.23, 2.82, 0.58], "O33": [5.17, 0.85, 9.81], "O35": [0.94, 7.0, 1.91], "O36": [8.29, 5.84, 2.92], "O51": [3.28, 8.06, 10.38], "O61": [3.09, 11.54, 7.45], "O62": [4.3, 3.01, 3.6], "O65": [3.89, 6.09, 2.68], "Zr74": [4.87, 2.03, 7.89], "Zr80": [0.08, 10.85, 0.48], "Zr83": [5.84, 3.23, 4.84], "Zr87": [3.69, 4.08, 2.15], "Zr95": [2.9, 7.49, 1.37], "Zr101": [4.09, 10.06, 6.64], "Li108": [2.35, 9.38, 9.39]}}, {"charge": "−2", "unpaired_electrons": 1, "carriers": "on or beside the defect", "formation_energy_in_r2scan_ev": 10.97, "correction_included_in_hse06_ev": 0.84, "bonds_of_the_added_Li": "O at 1.93, O at 2.03, O at 2.07, O at 2.10 Å", "atoms_with_most_spin": [{"atom": "O30", "spin": 0.54, "from_the_added_atom_angstrom": 2.1, "bonds": "Li at 2.07, Zr at 2.08, Zr at 2.10 Å"}, {"atom": "O5", "spin": 0.44, "from_the_added_atom_angstrom": 2.9, "bonds": "Zr at 2.08, Zr at 2.17, Zr at 2.19 Å"}], "other_minima": [{"uncorrected_energy_over_this_in_hse06_ev": 0.07, "unpaired_electrons": 1}], "unpaired_electrons_tried_in_either_method": [1], "starts": {"HSE06": 4, "r²SCAN": 13}, "largest_force_ev_per_angstrom": 0.036, "relaxed_positions_of_atoms_that_moved_over_0.15_angstrom": {"O5": [1.67, 9.4, 1.27], "O25": [4.44, 1.77, 6.0], "O26": [2.6, 5.57, 0.41], "O30": [2.81, -0.37, 10.64], "O51": [3.31, 8.19, 10.33], "O55": [4.37, 8.66, 8.02], "O61": [2.84, 11.28, 7.36], "Zr101": [4.05, 10.01, 6.58], "Li108": [2.45, 9.54, 9.25]}}, {"charge": "−3", "unpaired_electrons": 0, "lowest_of_the_charges_tried_at_fermi_levels": "above 1.61 eV", "formation_energy_in_r2scan_ev": 11.43, "correction_included_in_hse06_ev": 1.45, "bonds_of_the_added_Li": "O at 2.01, O at 2.10, O at 2.12, O at 2.15, O at 2.33 Å", "unpaired_electrons_tried_in_either_method": [0], "starts": {"HSE06": 2, "r²SCAN": 8}, "largest_force_ev_per_angstrom": 0.018, "relaxed_positions_of_atoms_that_moved_over_0.15_angstrom": {"O50": [9.06, 12.54, 2.15], "O55": [4.4, 8.66, 7.98], "O61": [2.76, 11.17, 7.32], "Zr80": [0.53, 10.68, 0.38]}}]}